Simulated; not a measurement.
{"conductor": "TiSi2 (C54)", "space_group": "Fddd (70)", "shape": "a free-standing (111) film with both faces ending in Si that, as cut, lies 0.28 Å above the next layer, of Si", "atoms_in_the_bare_cut's_repeat": "Ti6Si14", "nominal_thickness_nm_at_r²SCAN's_lattice": 1.24, "series": ["The (111) films of TiSi2 (C54) with both faces ending in Si that, as cut, lies 0.28 Å above the next layer, of Si", "Conductors' bare films of about 1.15 nm in thickness"], "about": "The ballistic conductance counts the channels that are open along the current, with the atoms at rest. It's the most that this perfect periodic structure could pass, with ideal contacts, and isn't a resistivity: a real line conducts far less once it's longer than a mean free path, and roughness can scatter its surface's states most.", "method": "Plane-wave PAW DFT in VASP, in r²SCAN, PBEsol and RPBE, at 450 eV, with the datasets Si and Ti_pv, about 15 Å of vacuum and no dipole correction. The structure is r²SCAN's, and in PBEsol and RPBE it's scaled evenly to that method's own bulk volume, without being relaxed again. The self-consistent run, which gives the work function, has a Gaussian smearing of 0.06 eV, and k-points that span 60 Å or more. In its fixed potential we took the bands and their slopes at 202 k-points in r²SCAN. Our own script then continued each level linearly across its cell of that mesh, found the chemical potential at 300 K, and averaged the number of open channels over the electrons' energies. The bulk's values are calculated likewise, along the same direction. The nominal thickness is that of a layer that holds the conductor's atoms at the bulk's mean volume for an atom. The excess energy is at 0 K, over as much of the bulk crystal as its atoms make, with the rest as diamond Si. That is a lower bound, as the conductor may form a richer compound before it can stand beside that element. 1 fΩ m² is 10⁻¹⁵ Ω m², and one quantum is 77.5 µS.", "structure_found_by": "It's a flat cut through the crystal. It keeps r²SCAN's bulk lattice along its plane, in the shortest repeat. PBEsol relaxed all its atoms, both as cut and from a shaken start with no symmetry. The shaken one ended no lower, to within 7 meV, so r²SCAN then relaxed the other. Longer repeats and other packings weren't searched, so it needn't be the lowest form, and a real film might reconstruct or break up. r²SCAN's relaxation has 0.1 eV of smearing, and k-points that span 40 Å or more. With those it also tried a start with parallel moments and one with mixed signs. No moment of 0.1 μB stayed that lowers the cell by 3 meV, so the final runs start with no spin.", "tests": "Our sums gave free electrons' exact conductance within 1% in one, two and three dimensions, but they can miscount at a node or a small gap, usually upwards, unless the mesh there is very fine. Several metals' bulk conductances are within about 1% of those that a second code, our DFT code, gave by another method, and CoSi's and CuAl2's within 3%. A finer mesh moved most tested bulks' by at most about 1%. In seven films, of Cu, Ru, Mo, NiAl, MoP, CoSi and NbAs, a cutoff of 600 eV, 5 Å more vacuum, denser k-points or a finer mesh for the bands moved r²SCAN's conductance by at most 1.1%, its excess energy by 0.4% and its work function by 0.03 eV (0.7%). ", "lab_check": "The conductance hasn't been checked against measurements. The work functions missed our check, on 24 clean faces of ten elements, in films of 1.5 nm or more, against Derry, Kern and Worth's recommended values (as arXiv:1902.07811 quotes them). On average r²SCAN's were 0.28 eV (5.9%) off, PBEsol's 0.20 eV (4.2%) and RPBE's 0.41 eV (8.7%), mostly too low, where our mark was 5%. Their changes between faces were 38 to 43% off, against a mark of 35%, though about 89% had the right sign.", "doubts": ["Some of these results are doubtful; see the notes after them."], "results": {"r²SCAN": {"ballistic_conductance_along": {"[1-10]": {"in_quanta_of_2e2_over_h_per_nm_of_width": 7.37, "per_area_of_the_cross_section_per_fOhm_m2": 0.46, "the_bulk's_per_fOhm_m2": 0.622, "over_the_bulk's": 0.74, "quanta_with_the_chemical_potential_shifted_by_eV": {"-0.2": 7.59, "-0.1": 7.67, "+0.1": 6.28, "+0.2": 5.52}, "conductivity_over_the_bulk's_if_all_states_had_one_lifetime": 0.395}, "[10-1]": {"in_quanta_of_2e2_over_h_per_nm_of_width": 6.14, "per_area_of_the_cross_section_per_fOhm_m2": 0.384, "the_bulk's_per_fOhm_m2": 0.583, "over_the_bulk's": 0.658, "quanta_with_the_chemical_potential_shifted_by_eV": {"-0.2": 6.97, "-0.1": 6.52, "+0.1": 6.04, "+0.2": 5.44}, "conductivity_over_the_bulk's_if_all_states_had_one_lifetime": 0.34}}, "density_of_states_at_the_chemical_potential_per_eV_and_atom_of_the_conductor": 0.43, "the_bulk's_density_of_states": 0.356, "work_function_eV": 5.02, "excess_energy_eV_per_atom": 0.28, "excess_energy_per_nominal_surface_J_m2": 1.99}, "PBEsol": {"lengths_scaled_by": 0.9958, "ballistic_conductance_along": {"[1-10]": {"in_quanta_of_2e2_over_h_per_nm_of_width": 7.27, "per_area_of_the_cross_section_per_fOhm_m2": 0.456, "the_bulk's_per_fOhm_m2": 0.624, "over_the_bulk's": 0.731, "quanta_with_the_chemical_potential_shifted_by_eV": {"-0.2": 7.6, "-0.1": 7.61, "+0.1": 6.16, "+0.2": 5.41}, "conductivity_over_the_bulk's_if_all_states_had_one_lifetime": 0.382}, "[10-1]": {"in_quanta_of_2e2_over_h_per_nm_of_width": 6.17, "per_area_of_the_cross_section_per_fOhm_m2": 0.387, "the_bulk's_per_fOhm_m2": 0.586, "over_the_bulk's": 0.661, "quanta_with_the_chemical_potential_shifted_by_eV": {"-0.2": 6.96, "-0.1": 6.46, "+0.1": 6.06, "+0.2": 5.44}, "conductivity_over_the_bulk's_if_all_states_had_one_lifetime": 0.336}}, "density_of_states_at_the_chemical_potential_per_eV_and_atom_of_the_conductor": 0.463, "the_bulk's_density_of_states": 0.38, "work_function_eV": 4.97, "excess_energy_eV_per_atom": 0.284, "excess_energy_per_nominal_surface_J_m2": 2.03}, "RPBE": {"lengths_scaled_by": 1.0101, "ballistic_conductance_along": {"[1-10]": {"in_quanta_of_2e2_over_h_per_nm_of_width": 7.3, "per_area_of_the_cross_section_per_fOhm_m2": 0.451, "the_bulk's_per_fOhm_m2": 0.613, "over_the_bulk's": 0.736, "quanta_with_the_chemical_potential_shifted_by_eV": {"-0.2": 7.67, "-0.1": 7.6, "+0.1": 6.08, "+0.2": 5.33}, "conductivity_over_the_bulk's_if_all_states_had_one_lifetime": 0.389}, "[10-1]": {"in_quanta_of_2e2_over_h_per_nm_of_width": 6.12, "per_area_of_the_cross_section_per_fOhm_m2": 0.378, "the_bulk's_per_fOhm_m2": 0.576, "over_the_bulk's": 0.657, "quanta_with_the_chemical_potential_shifted_by_eV": {"-0.2": 7.08, "-0.1": 6.58, "+0.1": 5.92, "+0.2": 5.48}, "conductivity_over_the_bulk's_if_all_states_had_one_lifetime": 0.337}}, "density_of_states_at_the_chemical_potential_per_eV_and_atom_of_the_conductor": 0.487, "the_bulk's_density_of_states": 0.397, "work_function_eV": 4.86, "excess_energy_eV_per_atom": 0.244, "excess_energy_per_nominal_surface_J_m2": 1.7}}, "agreement_on_the_conductance_per_area": {"[1-10]": {"range_across_methods_as_percent_of_their_mean": 2, "it_is": "below the bulk's in every method"}, "[10-1]": {"range_across_methods_as_percent_of_their_mean": 2, "it_is": "below the bulk's in every method"}}, "inside_the_film": {"about": "In r²SCAN. The shares of the conductance along [1-10] weigh each state by its projections on the atoms' spheres, which favour d orbitals.", "layers": 20, "spacings_of_the_top_layers_in_the_bulk_and_here_A": [[0.279, 0.335], [0.93, 1.03], [0.326, 0.141]], "percent_of_the_conductance_by_layer_from_the_top": [["Si", 2.4], ["Si", 3.0], ["Si", 2.2], ["Ti", 13.7], ["Ti", 13.2], ["Si", 1.2], ["Si", 1.1], ["Si", 1.2], ["Si", 1.1], ["Ti", 10.7], ["Ti", 10.7], ["Si", 1.1], ["Si", 1.2], ["Si", 1.1], ["Si", 1.2], ["Ti", 13.2], ["Ti", 13.7], ["Si", 2.2], ["Si", 3.0], ["Si", 2.4]]}, "structure_in_r²SCAN": {"repeat_A": [[4.7607, 0.0, 0.0], [1.2005, 4.7372, 0.0]], "currents'_directions": {"[1-10]": [1.0, 0.0, 0.0], "[10-1]": [0.246, 0.969, 0.0]}, "atoms_A": [["Si", 3.113, 3.489, 7.473], ["Si", 3.6, 1.203, 7.808], ["Si", 5.934, 3.302, 8.837], ["Ti", 5.974, 0.772, 8.978], ["Ti", 3.628, 2.713, 10.005], ["Si", 4.808, 4.945, 10.231], ["Si", 6.032, 2.096, 11.201], ["Si", 7.133, 4.346, 11.469], ["Si", 3.551, 1.511, 12.425], ["Ti", 4.777, 3.715, 12.735], ["Ti", 5.966, 0.909, 13.665], ["Si", 7.191, 3.113, 13.975], ["Si", 4.81, 5.015, 14.931], ["Si", 4.71, 2.528, 15.199], ["Si", 7.135, 4.416, 16.169], ["Ti", 7.115, 1.911, 16.395], ["Ti", 4.769, 3.852, 17.422], ["Si", 4.809, 1.322, 17.563], ["Si", 7.143, 3.421, 18.592], ["Si", 2.869, 1.135, 18.927]]}, "notes_on_the_results": {"doubts": ["An atom moved by 0.7 Å from the ideal cut, so this has partly rebuilt itself, and may no longer have the named faces or the crystal's packing."]}, "run_times": ["r²SCAN relaxation of a bulk crystal, in VASP, 4 runs (2 to 6 atoms): 14 to 345 s each on 16 vCPUs (AMD EPYC, Intel Xeon).", "r²SCAN bands of a bulk crystal, in VASP (6 atoms): 865 s on 32 vCPUs (AMD EPYC).", "PBEsol relaxation of a bulk crystal, in VASP, 4 runs (2 to 6 atoms): 5 to 232 s each on 16 vCPUs (AMD EPYC, Intel Xeon).", "PBEsol bands of a bulk crystal, in VASP (6 atoms): 338 s on 32 vCPUs (Intel Xeon).", "RPBE relaxation of a bulk crystal, in VASP, 4 runs (2 to 6 atoms): 10 to 154 s each on 16 vCPUs (AMD EPYC, Intel Xeon).", "RPBE bands of a bulk crystal, in VASP (6 atoms): 447 s on 32 vCPUs (AMD EPYC).", "PBEsol relaxation of a film, in VASP, 2 runs (20 atoms): 1,814 to 2,645 s each on 16 vCPUs (AMD EPYC, Intel Xeon).", "r²SCAN relaxation of a film, in VASP (20 atoms): 5,435 s on 16 vCPUs (AMD EPYC).", "r²SCAN single point of a film, in VASP, 2 runs (20 atoms): 2,411 to 4,209 s each on 16 vCPUs (AMD EPYC, Intel Xeon).", "r²SCAN bands of a film, in VASP (20 atoms): 7,223 s on 16 vCPUs (Intel Xeon).", "r²SCAN single point of a bulk crystal, in VASP, 2 runs (2 to 6 atoms): 27 to 905 s each on 16 vCPUs (AMD EPYC).", "PBEsol bands of a film, in VASP (20 atoms): 2,662 s on 16 vCPUs (Intel Xeon).", "PBEsol single point of a bulk crystal, in VASP, 2 runs (2 to 6 atoms): 9 to 405 s each on 16 vCPUs (AMD EPYC, Intel Xeon).", "RPBE bands of a film, in VASP (20 atoms): 1,321 s on 32 vCPUs (Intel Xeon).", "RPBE single point of a bulk crystal, in VASP, 2 runs (2 to 6 atoms): 9 to 542 s each on 16 vCPUs (AMD EPYC, Intel Xeon)."]}